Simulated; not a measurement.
{"formula": "Ca6RuSb2", "space_group": "P-62m", "property": "magnetic ground state among collinear orders", "method": {"name": "r²SCAN+rVV10", "program": "dft", "known_error": "On metals with no moment on V to Ni or in an f shell in our tests, it told rightly whether a magnet has a net moment or is an antiferromagnet in 4 of 7, gave moments to 7 of 18 that have no magnetic order, and made weak magnets' moments several times too large. Its competing phases and elements may have used any of our builds. Put on one zero, their energies agreed within 0.13 meV per atom in nine of ten, but about one magnetic run in fifty ended in another state."}, "notes": ["The moments are spins alone, and a site's is that within a sphere whose radius is about 0.4 of its atom's shortest bond.", "A label such as Ca1 counts that element's sites, in the structure's order.", "The values with spin–orbit coupling rest on a further run, with no atom moved and the spins started along c. All the others leave it out.", "The magnetic orders were compared without spin–orbit coupling, which is strong on Ru, and can change which is lowest.", "r²SCAN+rVV10 can give a metal moments that are too large, or that the real one lacks, and can choose the wrong order."], "caution": "Some of these results are doubtful; see the notes after them.", "values": {"magnetic_order": "antiferromagnetic", "kind_of_order_is_decided_in_this_method": true, "net_moment_μB_per_formula_unit": 0.0, "site_moments_μB": {"Ca1": [0.09, -0.09], "Ru": [0.59, -0.59]}, "with_spin_orbit": {"sizes_of_spin_moments_μB": {"Ru": 0.58}}, "without_it_on_the_same_k_points": {"sizes_of_spin_moments_μB": {"Ru": 0.58}}, "list_of_orders": [{"order": "the ground state's order (spins opposed in all of the Ru–Ru pairs at 4.47 Å and none at 8.18 Å)", "energy_meV_per_magnetic_atom": -30}, {"order": "spins opposed in all of the Ru–Ru pairs at 4.47 Å and 2/3 at 8.18 Å", "energy_meV_per_magnetic_atom": -16.1}, {"order": "spins opposed in none of the Ru–Ru pairs at 4.47 Å and 2/3 at 8.18 Å", "energy_meV_per_magnetic_atom": -10.2}, {"order": "parallel spins on Ru", "energy_meV_per_magnetic_atom": 0}]}, "structure": {"cell": {"a": 8.199, "c": 4.437}, "sites": [["Ca", "3f", 0.4072, 0, 0], ["Ca", "3g", 0.7601, 0, 0.5], ["Ru", "1a", 0, 0, 0], ["Sb", "2d", "1/3", "2/3", 0.5]], "relaxed_in": "r²SCAN+rVV10", "starting_structure": "a calculated one from the Alexandria database"}, "ground_state": {"method": "r²SCAN+rVV10", "program": "dft", "energy_above_hull_meV_per_atom": 79}, "notes_on_the_results": {"notes": ["By their coarse meshes of k-points, the list's energies can be several meV off.", "Spins are opposed in all of the Ru–Ru pairs at 4.44 Å. The spins form alternating (001) layers, 4.4 Å apart.", "This is the lowest state found from five collinear starts. The list's distances and energies, per Ru, are from rougher runs with fewer k-points, on the structure relaxed from parallel spins. With the two compared states relaxed and with the full k-points, this state lies 29 meV per Ru below the state whose large Ru spins are parallel. The list leaves out the state without moments, which lies at +172."]}}